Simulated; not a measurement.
{"subject": "Diffusion of one Mn adatom on Nb(110)", "series": ["Adatoms on Nb(110), in which the adatom changes", "Mn adatoms on metals' bcc (110) faces, in which the substrate's metal changes"], "substrate": "The cell has Nb₆₄ and one adatom, in 11.41 × 11.41 Å at 109°, and is 22.5 Å high. It was cut from the bcc crystal (a = 3.294 Å in r²SCAN+rVV10), with close-packed rows along x, and its lowest 32 atoms are held. The clean slab was relaxed in each semilocal method, also from one random shake, which found nothing lower by over 0.02 eV. No other reconstruction was tried, whatever the real face does.", "method": {"r²SCAN+rVV10": "Plane-wave PAW in the DFT code, with a cutoff of 510 eV (the middle of a smooth one), 3 × 3 k-points centred on Γ, Gaussian smearing of 0.15 eV extrapolated to zero, and a dipole correction. Spin is collinear, with a free moment. Each site and saddle is converged to 0.03 eV/Å on DFT's own forces, and each saddle's DFT curvature along its path is negative or nearly zero, unless a doubt says otherwise. Forces had an SCF tolerance of 1e-6 eV an atom, which is looser than the default. Each energy had the default, and the program's search for lower electronic states.", "PBEsol": "Converged in the same way at its own lattice constant (-0.7%), with a cutoff of 420 eV. Its points began at r²SCAN+rVV10's, and it had no search of its own for other sites or paths.", "RPBE": "Converged in the same way at its own lattice constant (+1.1%), with a cutoff of 420 eV. r²SCAN+rVV10's points didn't give its barriers, so it had a search of its own, from those paths.", "search": "The learned potential PET-OMat-S v1.0.0, corrected to this case's 103 r²SCAN+rVV10 points, proposed the structures. From 6 unlike places it found 1 site and traced 2 paths between sites, and 6 exchanges with one surface atom, of which DFT followed the lowest if it came within about 0.6 eV of the hops. Every energy here is DFT's, but which sites a saddle joins, and the stability of each point in other directions, rest on that corrected potential. An exchange that DFT didn't follow can still end far below the adatom's lowest site.", "left_out": "The energies have no zero-point or thermal part, and no spin–orbit coupling. The cell is neutral, and the surface has no defects but those named."}, "known_errors": ["Against 87 measured barriers on flat faces, mostly of metals, r²SCAN+rVV10's median error is 26% (0.08 eV), more often too high than too low, which misses our mark of 20%. Between cases that share an adatom or a substrate and differ by over 0.1 eV, it has the right order in 169 of 186 pairs, with a mean error of 47% of the mean difference. The measurements have errors too, and those of different laboratories sometimes differ severalfold. On the 67 that all three have, the median errors are 25% in r²SCAN+rVV10, 26% in PBEsol and 19% in RPBE.", "Against 26 measured adsorption energies of metal atoms, nearly all on metals, r²SCAN+rVV10's median error is 26% (0.53 eV; always guessing the measured median gives 15%), and it binds too strongly in 21. That misses our mark of 10%.", "A harder search from other starts, begun on another potential, was made for 24 random cases of this sort. It changed none of 31 barriers by over 0.03 eV, and 2 more had a value in only one of the searches. Rearranged structures are only met by chance, and it met one over 0.1 eV below the usual search's lowest in 1 of those cases. In one its lowest site was 1.6 eV (20%) higher.", "In 15 random cases on flat metals, two more layers with a finer k-mesh and more vacuum changed barriers by a mean of 0.01 eV (2% of their mean size) and at most 0.03 eV, and adsorption energies by a mean of 0.04 eV (1% or less of their mean size) and at most 0.14 eV. In 1 case the larger cell gave no barrier. In one more the two cells' lowest sites were unlike structures, 2.8 eV apart.", "In 11 random cases on flat metals, a wider cell changed barriers by a mean of 0.01 eV (3% of their mean size) and at most 0.07 eV, and adsorption energies by a mean of 0.04 eV (1% of their mean size) and at most 0.11 eV. In one more the two cells' lowest sites were unlike structures, 1.1 eV apart."], "meanings": "An adsorption energy is from the clean slab and the free atom, and is negative where the atom binds. A barrier for hopping is the highest saddle on the lowest route that was found from the adatom's lowest site to a copy of it, less that site's energy. A structure counts as rearranged, and not as a site, if an atom of the slab has left its place, or if the adatom lies over 2 Å below where it would touch the slab from above (by covalent radii).", "energies_eV": {"barrier for hopping, in the easiest direction": {"r²SCAN+rVV10": 0.217, "PBEsol": 0.277}, "adsorption energy": {"r²SCAN+rVV10": -3.058, "PBEsol": -3.424, "RPBE": -2.649}}, "not_found": ["RPBE has no barrier for hopping in the easiest direction, as it didn't converge on a saddle at the top of the path."], "agreement_between_methods": ["The barrier for hopping spans 0.060 eV among these 2 methods, or 24% of their mean size.", "The adsorption energy spans 0.775 eV among these 3 methods, or 25% of their mean size.", "They agree on the sign of each energy that more than one of them gives."], "rates_per_second": {"about": "At 25, 100, 250 and 400 °C, for crossing one copy of that saddle from the site that its barrier counts from, by transition-state theory with no tunnelling or recrossing. Every method takes r²SCAN+rVV10's prefactors, which treat the adatom alone, on a held slab, as a quantum harmonic oscillator. The prefactors haven't been checked against measurements, and an error of 0.1 eV in a barrier changes a rate 49-fold at 25 °C and 5.6-fold at 400 °C.", "hopping, in the easiest direction": {"prefactor": "2.2e12, 2.2e12, 2.2e12, 2.2e12 (from vibrations of 1.8, 2.9 and 4.7 THz at the site, and 2.4 and 4.7 THz across the saddle)", "r²SCAN+rVV10": "4.7e8, 2.6e9, 1.8e10, 5.2e10", "PBEsol": "4.6e7, 4.0e8, 4.7e9, 1.8e10", "fastest_over_slowest": "10, 6.5, 3.8, 2.8"}}, "routes_in_r²SCAN+rVV10": {"barrier for hopping, in the easiest direction": "Routes of this height span the whole plane. On the corrected potential one of them has 1 move, of 2.9 Å, and advances by (2.9, 0.0) Å."}, "sites_and_saddles_in_r²SCAN+rVV10": {"lowest site": {"place": "a long bridge (the lattice's own site)", "nearest_neighbours_A": "2 Nb at 2.67, 2 Nb at 3.06", "height_over_the_clean_slab's_outermost_atom_A": 2.03, "most_displaced_atom_of_the_slab": "Nb, by 0.06 Å", "adatom's_Bader_charge_e": -0.04, "adatom's_Hirshfeld_moment_muB": 4.29, "cell's_moment_muB": 3.51, "change_in_the_work_function_eV": -0.37, "atoms_around_the_adatom_A": "Mn 0.00 0.00 0.00; Nb 0.98 1.39 -2.06; Nb -0.98 -1.39 -2.06; Nb 1.90 -1.34 -1.99; Nb -1.90 1.34 -1.99; Nb 0.00 0.00 -4.27"}, "saddle of the hop": {"energy_over_the_lowest_site_eV": 0.217, "place": "a short bridge", "nearest_neighbours_A": "2 Nb at 2.65", "height_over_the_clean_slab's_outermost_atom_A": 2.12, "most_displaced_atom_of_the_slab": "Nb, by 0.11 Å", "adatom's_Bader_charge_e": 0.0, "adatom's_Hirshfeld_moment_muB": 4.48, "cell's_moment_muB": 3.7, "change_in_the_work_function_eV": -0.41, "adatom's_rough_share_of_the_motion_along_the_path": 0.95, "atoms_around_the_adatom_A": "Mn 0.00 0.00 0.00; Nb -0.49 1.43 -2.18; Nb 0.57 -1.41 -2.18; Nb -2.28 -1.30 -2.04; Nb 2.36 1.32 -2.04; Nb -3.32 1.37 -2.09"}}, "in_the_other_searches": {"RPBE": {"lowest site": {"place": "a long bridge (the lattice's own site)", "nearest_neighbours_A": "2 Nb at 2.64, 1 Nb at 3.04, 1 Nb at 3.05", "size_of_the_adatom's_moment_muB": 3.94}}}, "clean_surface": {"work_function_eV": {"r²SCAN+rVV10": 4.67, "PBEsol": 4.6, "RPBE": 4.35}, "top_layer's_d_band_centre_from_the_Fermi_level_eV": {"r²SCAN+rVV10": {"Nb": 0.98}}}, "free_atom": {"moment_muB": {"r²SCAN+rVV10": 5.0, "PBEsol": 5.0, "RPBE": 5.0}}, "run_times": ["r²SCAN+rVV10 relaxation of a bulk metal in the DFT code (1 atoms): 10 s on 8 vCPUs (AMD EPYC).", "r²SCAN+rVV10 relaxation of a clean slab (64 atoms): 424 s on 16 vCPUs (AMD EPYC).", "search for sites and paths on the learned potential PET-OMat-S v1.0.0 (65 atoms): 79 s on 8 vCPUs (Intel Xeon).", "r²SCAN+rVV10 single points that steer the search in the DFT code, 5 runs (65 atoms): 16 to 28 s each on one H100.", "search for sites and paths on the learned potential PET-OMat-S v1.0.0, corrected to the DFT points so far, 20 runs (65 atoms): 123 to 1,406 s each on 8 vCPUs (AMD EPYC, Intel Xeon).", "r²SCAN+rVV10 points that settle a minimum, and its search for lower states, in the DFT code, 6 runs (65 atoms): 47 to 153 s each on one H100.", "r²SCAN+rVV10 points that settle a saddle, and its search for lower states, in the DFT code, 7 runs (65 atoms): 55 to 183 s each on one H100.", "r²SCAN+rVV10 single point of a clean slab, with the search for lower states, in the DFT code (64 atoms): 826 s on 16 vCPUs (Intel Xeon 6975P-C).", "r²SCAN+rVV10 states of a free atom in the DFT code (1 atoms): 39 s on 8 vCPUs (AMD EPYC).", "r²SCAN+rVV10 single points for the adatom's vibrations in the DFT code, 2 runs (65 atoms): 44 to 50 s each on one H100.", "PBEsol relaxation of a bulk metal in the DFT code (1 atoms): 8 s on 8 vCPUs (AMD EPYC).", "PBEsol relaxation of a clean slab, 2 runs (64 atoms): 22 to 318 s each on 16 vCPUs (AMD EPYC).", "PBEsol single point of a clean slab, with the search for lower states, in the DFT code (64 atoms): 333 s on 16 vCPUs (AMD EPYC).", "PBEsol states of a free atom in the DFT code (1 atoms): 10 s on 8 vCPUs (AMD EPYC).", "PBEsol points that settle a minimum, and its search for lower states, in the DFT code (65 atoms): 56 s on one H100.", "PBEsol points that settle a saddle, and its search for lower states, in the DFT code (65 atoms): 58 s on one H100.", "RPBE relaxation of a bulk metal in the DFT code (1 atoms): 8 s on 8 vCPUs (AMD EPYC).", "RPBE relaxation of a clean slab, 2 runs (64 atoms): 37 to 348 s each on 16 vCPUs (AMD EPYC).", "RPBE single point of a clean slab, with the search for lower states, in the DFT code (64 atoms): 356 s on 16 vCPUs (AMD EPYC).", "RPBE states of a free atom in the DFT code (1 atoms): 13 s on 8 vCPUs (AMD EPYC).", "RPBE points that settle a minimum, and its search for lower states, in the DFT code, 8 runs (65 atoms): 32 to 80 s each on one H100.", "RPBE points that settle a saddle, and its search for lower states, in the DFT code, 14 runs (65 atoms): 41 to 204 s each on one H100.", "RPBE single points that steer the search in the DFT code, 7 runs (65 atoms): 11 to 27 s each on one H100.", "search for sites and paths on the learned potential PET-OMat-S v1.0.0, corrected to the DFT points so far (65 atoms): 1,044 s on 16 vCPUs (Intel Xeon)."]}